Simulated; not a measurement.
{"formula": "CoPd5As", "space_group": "P4/mmm", "property": "electric field gradients and quadrupole couplings", "method": {"name": "r²SCAN", "program": "dft", "known_error": "In our tests on 74 crystals, none a known magnet or with a U, 83 quadrupole couplings lay typically 10% from the measured ones, but small ones can be far off, and in four salts with nearly degenerate d orbitals Fe's Mössbauer splittings were mostly 1.6 to 3 times too large."}, "notes": ["The gradients are for atoms at rest. Vzz is the tensor's principal value of largest size. A coupling is the size of eQVzz/h, for the isotope's tabulated quadrupole moment Q (Stone, IAEA, INDC(NDS)-0833, 2021). A site's number counts its element's sites in the structure's order.", "The gradients are those of the magnetic state, whose order, uneven filling of the orbitals or slight distortion can give a site a gradient or an asymmetry that the structure's symmetry forbids. Where it makes a site's atoms differ, the largest is given. An NQR line leaves out the hyperfine field of that order, which would split it.", "The remaining notes are on the crystal's structure and ground state.", "r²SCAN puts the magnetic metals Cr, Fe and Co too low in energy beside many of their compounds, so one that has been made can seem unstable, most of all where that element is among its competing phases.", "r²SCAN can give a metal moments that are too large, or that the real one lacks, and can choose the wrong order."], "caution": "Some of these results are doubtful; see the notes after them.", "values": {"sites": {"Co": {"Vzz_1e21_V_per_m2": -2.12, "asymmetry": 0.0, "isotope": "59Co", "quadrupole_coupling_size_MHz": 21.5, "highest_NQR_line_MHz": 4.61}, "Pd1": {"Vzz_1e21_V_per_m2": null}, "Pd2": {"Vzz_1e21_V_per_m2": null}, "As": {"Vzz_1e21_V_per_m2": 0.72, "asymmetry": 0.0, "Vzz_axis": "along c", "isotope": "75As", "quadrupole_coupling_size_MHz": 5.45, "highest_NQR_line_MHz": 2.72}}}, "structure": {"cell": {"a": 3.939, "c": 6.891}, "sites": [["Co", "1a", 0, 0, 0], ["Pd", "1c", 0.5, 0.5, 0], ["Pd", "4i", 0, 0.5, 0.2782], ["As", "1d", 0.5, 0.5, 0.5]], "relaxed_in": "r²SCAN", "starting_structure": "a calculated one from the Alexandria database"}, "ground_state": {"method": "r²SCAN", "program": "dft", "energy_above_hull_meV_per_atom": 16, "magnetic_order": "ferromagnetic"}, "notes_on_the_results": {"notes": ["In 10²¹ V/m², Vzz comes out as −3.66 (asymmetry 0.00) at Pd1 and +2.29 (asymmetry 0.46) at Pd2. That isn't given as a value, since it's what is left of large parts that cancel, on which our codes have disagreed.", "At As, a coarser mesh of k-points changes the gradient by 6%.", "By Löwdin's projections, As's p orbital along the axis of Vzz holds 1.16 electrons, and the two across it 1.17 each on average. These counts move charge from anions to cations, so they compare only between sites with like neighbours, and to about 0.03 electron. In our tests an imbalance of under 0.2 electron followed the gradient poorly.", "At Co, a coarser mesh of k-points may change the gradient by up to a quarter, or by 0.04 × 10²¹ V/m² where it is small."]}, "run_times": {"this_property": ["r²SCAN single point with electric field gradients, 2 runs (7 atoms, spin-polarised): 37 s (1,728 k-points) and 57 s (3,600 k-points) on 16 vCPUs (AMD EPYC).", "r²SCAN single point (7 atoms, 800 k-points, spin-polarised): 86 s on 4 vCPUs (AMD EPYC).", "Together these used 31 vCPU-minutes."]}}